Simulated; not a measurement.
{"formula": "YScW2N6", "space_group": "C2/c", "property": "lattice thermal conductivity", "of": {"temperature_K": 600}, "method": {"name": "the phonons' Boltzmann equation with three-phonon, four-phonon and isotope scattering, and wave-like tunnelling between branches, on forces from r²SCAN", "program": "The DFT code, phono3py 4.13 and FourPhonon 1.3, with our own scripts for the force constants", "known_error": "In our test of r²SCAN near 300 K on 44 crystals that are bonded in three dimensions, it lay typically 13% above single crystals' measured values and 50% above polycrystals', and one in ten was off by a factor of 2."}, "notes": ["The crystal is taken as perfectly ordered, and any mixing of its elements on one kind of site, as in a solid solution, would usually lower the conductivity, and greatly if their masses differ widely.", "The conductivity is a mean over directions, for the perfect lattice as it is at 0 K, whether or not that survives to this temperature.", "The force constants were fitted to the forces in 70 randomly displaced supercells, with Born charges found by perturbation theory with r²SCAN.", "The strongest bonds set the cubic forces' share, which says little of a loosely held atom.", "The carriers' medians are weighted by the heat that each mode carries, and that of the free path needn't be the product of the other two. These medians follow whichever modes still carry the heat, so more scattering can raise them.", "Branches are counted from the lowest at each wavevector.", "The phonons' mesh has 350 wavevectors, and a listed mode's share of the heat is that of all its equivalent wavevectors together. The modes nearest Γ also stand for the longer waves that the mesh misses, so their shares, and those of the lowest frequencies, depend on the mesh.", "Tunnelling between branches is in the conductivity, and is left out of the shares of the heat and of the medians.", "An element's sites are numbered in the order in which the structure lists them.", "Wavevectors q are in the reciprocal axes of the conventional cell.", "The values leave out spin–orbit coupling.", "The remaining notes are on the crystal's structure and ground state.", "The gap in r²SCAN is typically 20 to 30% too narrow, by our tests."], "values": {"conductivity_W_per_m_K": 4.0, "conductivity_by_axis_W_per_m_K": {"a": 4.0, "b": 3.0, "c": 5.5}, "principal_conductivities_W_per_m_K": [3.0, 3.6, 5.5], "isotopically_pure_conductivity_W_per_m_K": 4.0, "conductivity_in_100_nm_grains_W_per_m_K": 2.9, "conductivity_by_axis_within_one_100_nm_grain_W_per_m_K": {"a": 2.8, "b": 2.2, "c": 4.0}, "frequency_below_which_heat_is_carried_in_100_nm_grains_cm-1": {"50%": 65, "90%": 239}, "percent_of_heat_by_the_lowest_three_branches_in_100_nm_grains": 62, "lattice_thermal_diffusivity_mm2_per_s": 1.6, "isochoric_heat_capacity_MJ_per_m3_K": 2.5, "heat_carriers": {"median_free_path_nm": 35, "median_speed_km_per_s": 2.8, "median_lifetime_ps": 11, "percent_of_heat_capacity_that_carries_half_the_heat": 0.64}, "frequency_below_which_heat_is_carried_cm-1": {"50%": 50, "90%": 162}, "percent_of_heat_by_frequency_cm-1": {"0 to 50": 48, "50 to 100": 32, "100 to 150": 8, "150 to 200": 4, "200 to 250": 1, "250 to 300": 1, "300 to 350": 1, "over 350": 5}, "percent_of_heat_by_branch": {"1": 31, "2": 25, "3": 17, "4": 3, "5": 5, "6": 2, "7 to 60": 17}, "modes_that_carry_the_most_heat": [{"branch": 3, "at": "q = (1/5, 0, 0)", "equivalent_wavevectors": 2, "frequency_cm-1": 39, "speed_km_per_s": 5.9, "lifetime_ps": 30, "percent_of_heat": 3.7}, {"branch": 1, "at": "q = (0, 0, 1/7)", "equivalent_wavevectors": 2, "frequency_cm-1": 24, "speed_km_per_s": 2.8, "lifetime_ps": 90, "percent_of_heat": 3.1}, {"branch": 3, "at": "q = (1/5, 0, −1/7)", "equivalent_wavevectors": 2, "frequency_cm-1": 46, "speed_km_per_s": 5.3, "lifetime_ps": 23, "percent_of_heat": 2.9}, {"branch": 1, "at": "q = (0, 1/5, 0)", "equivalent_wavevectors": 2, "frequency_cm-1": 19, "speed_km_per_s": 2.7, "lifetime_ps": 88, "percent_of_heat": 2.6}, {"branch": 2, "at": "q = (0, 0, 1/7)", "equivalent_wavevectors": 2, "frequency_cm-1": 25, "speed_km_per_s": 3.0, "lifetime_ps": 55, "percent_of_heat": 2.2}, {"branch": 1, "at": "q = (1/5, 1/5, −1/7)", "equivalent_wavevectors": 4, "frequency_cm-1": 25, "speed_km_per_s": 2.5, "lifetime_ps": 48, "percent_of_heat": 2.1}, {"branch": 3, "at": "q = (0, 0, 1/7)", "equivalent_wavevectors": 2, "frequency_cm-1": 50, "speed_km_per_s": 5.8, "lifetime_ps": 12, "percent_of_heat": 1.8}, {"branch": 2, "at": "q = (1/5, 1/5, 0)", "equivalent_wavevectors": 4, "frequency_cm-1": 30, "speed_km_per_s": 3.0, "lifetime_ps": 27, "percent_of_heat": 1.7}], "heat_capacity_weighted_anharmonic_linewidth_percent_of_frequency": 3.6, "cubic_forces_at_classical_thermal_displacements_percent_of_harmonic": 19, "four_phonon_percent_of_heat_carrying_phonons_scattering": 8, "tunnelling_percent_of_conductivity": 12}, "structure": {"cell": {"a": 11.277, "b": 9.448, "c": 6.204, "beta": 114.81}, "sites": [["Y", "4e", 0, 0.0959, 0.25], ["Sc", "4e", 0, 0.7289, 0.25], ["W", "8f", 0.2064, 0.4146, 0.187], ["N", "8f", 0.1131, 0.1084, 0.6708], ["N", "8f", 0.1223, 0.2504, 0.1483], ["N", "8f", 0.145, 0.462, 0.8657]], "relaxed_in": "r²SCAN", "starting_structure": "a calculated one from the Alexandria database"}, "ground_state": {"method": "r²SCAN", "program": "dft", "energy_above_hull_meV_per_atom": 35, "magnetic_order": "none"}, "notes_on_the_results": {"notes": ["The direction of the lowest principal value lies along b.", "The conductivity would be 8% higher without four-phonon scattering, and unchanged in the relaxation-time approximation.", "Our own correction for the longest sound waves, which phono3py's mesh samples poorly, gives 14% of the conductivity.", "The grains' walls are taken to scatter every phonon. The conductivity in grains includes 0.49 W/(m K) of tunnelling, which was calculated again with the walls' scattering added to the modes' widths. The values by axis within one grain include tunnelling.", "Tunnelling isn't calculated again for the mean values without four-phonon scattering and with one isotope of each element, but is held at 0.49 W/(m K).", "By the fitted force constants, the lowest optical mode at Γ is 65 cm⁻¹, moving the atoms mostly along c, with 79% of its kinetic energy on W and 16% on N (14% on N3); and the lowest mode of the waves that double the cell, at q = (1/2, 1/2, 0), is 51 cm⁻¹, with 63% of its kinetic energy on W, 19% on Y and 12% on N. A mode can be low because its atoms are heavy, so these shares needn't show which atom is held most loosely.", "A separate calculation of its harmonic spectrum, by frozen waves, found no imaginary mode at its own wavevectors."]}, "run_times": {"this_property": ["Drawing of randomly displaced supercells: 2 s on 4 vCPUs (AMD EPYC).", "r²SCAN single point, 58 runs: from 7 s (100 atoms, 2 k-points) to 59 s (100 atoms, 2×2×2 k-mesh) on 16 vCPUs, summing to 18 min.", "r²SCAN single point, 16 runs: from 31 s to 44 s (both of those: 60 atoms, 4 k-points) on 4 vCPUs (Intel Xeon), summing to 9.8 min.", "r²SCAN DFPT permittivity and Born charges with their ground state (20 atoms, 60 k-points, further k-points of its own for the field's response): 38 s on 16 vCPUs (Intel Xeon).", "phono3py and FourPhonon, phonon Boltzmann transport with three-phonon scattering and randomly sampled four-phonon processes, after a fit of force constants to given forces (20 atoms, 350 three-phonon q-points): 7.3 min on 16 vCPUs (AMD EPYC).", "Together these used 7.5 vCPU-hours."]}}